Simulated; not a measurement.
{"formula": "NbSb", "space_group": "P2_13", "property": "plasma frequency and Fermi velocity", "method": {"name": "r²SCAN", "program": "The DFT code and BoltzTraP2 26.3.1", "known_error": "In our tests on 28 metals, its plasma frequencies missed the measured ones by 13% in the median and were mostly too high, most of all in the magnets Fe and FeSn, at 1.7 and 2.6 times the measured."}, "notes": ["BoltzTraP2 interpolated the bands from 195 irreducible k-points. The sums over the Fermi surface are at 300 K, without spin–orbit coupling. The plasma frequency is Drude's, unscreened. All electrons are taken to have one mean free path λ, which isn't calculated. Correlations that make electrons heavier are left out."], "structure": {"cell": {"a": 5.438}, "sites": [["Nb", "4a", 0.1113, 0.1113, 0.1113], ["Sb", "4a", 0.4056, 0.4056, 0.4056]], "relaxed_in": "r²SCAN", "starting_structure": "a calculated one from the Alexandria database"}, "values": {"plasma_frequency_eV": 3.22, "rms_fermi_velocity_1e5_m_per_s": 3.23, "resistivity_times_mean_free_path_1e-16_ohm_m2": 15.7}, "ground_state": {"method": "r²SCAN", "program": "dft", "energy_above_hull_meV_per_atom": 120, "magnetic_order": "none"}, "notes_on_the_results": {"notes": ["On their own k-mesh, these sums have 0.76 states per eV and atom at the Fermi level.", "The remaining notes are on the crystal's structure and ground state.", "Another structure of this formula, one from Alexandria in space group Cmcm, lies 51 meV per atom below the crystal."]}, "run_times": {"this_property": ["r²SCAN single point with band energies, 2 runs (8 atoms, 250 k-points): 7 s (bands at 35 k-points) and 11 s (bands at 88 k-points) on 4 vCPUs (AMD EPYC).", "r²SCAN single point with band energies, 3 runs (8 atoms, 250 k-points): from 11 s to 68 s (both of those: bands at 320 k-points) on 16 vCPUs, summing to 91 s.", "BoltzTraP2, band interpolation and Boltzmann transport, 3 runs (8 atoms, 8 bands): from 3 s (35 irreducible k-points) to 4 s (195 irreducible k-points) on 4 vCPUs (AMD EPYC), summing to 11 s.", "Together these used 26 vCPU-minutes."]}}